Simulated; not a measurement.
{"material": "rock-salt MgO, as a (001) film at +2% biaxial strain", "wanted": "its permittivity, soft modes and gap, as a capacitor's dielectric", "series": ["rock-salt MgO, as a (001) film under biaxial strain: the strain changes", "rock-salt MgO, as a (hkl) film at +2% biaxial strain: the film's plane changes"], "method": "Plane-wave PAW DFT in VASP 6.6.1 (a patched build, r10), at 0 K and without spin, in a neutral periodic cell, Mg₈O₈. It has a cutoff of 600 eV, mostly the GW potentials, a correction for Pulay stress, and 32 k-points, moved a quarter of a step off Γ. The learned potential PET-MAD searched for distortions from 33 shaken starts, and PBEsol relaxed its lowest minimum. Each functional relaxed the atoms and the lattice itself, and went on downhill wherever a vibration at Γ was unstable, alone or with a strain, whose stiffness was taken from the learned potential. So only distortions with this cell's period were tried. The film is a bulk cell with no surfaces, which can stretch and shear out of its plane. Its strain is counted from the stress-free cell's lattice in the same functional, made cubic at its own volume, and is positive in tension. Force constants are by central differences: along all 45 directions in PBEsol, and along the soft and polar ones (3 in r²SCAN+rVV10 and 3 in the LDA) in the others, with PBEsol's between the rest. Optical permittivities and Born charges are by perturbation theory, which VASP doesn't have for meta-GGAs. So each permittivity that is labelled r²SCAN+rVV10 has that functional's structure and forces, but PBEsol's optical part and Born charges on that structure. For fields of 1 MV/cm, the atoms are relaxed at fixed strain under the field's forces on their zero-field Born charges, with the symmetry that the field leaves. Gaps are on a finer mesh through Γ. A hybrid's is for the r²SCAN+rVV10 structure, as PBEsol's gap there plus the hybrid's change from it on a coarse mesh. The dielectric-dependent hybrid is PBE0 with its share of exact exchange set to 1 over PBEsol's mean optical permittivity there.", "definitions": "Permittivities are relative and at fixed strain, for one domain with classical ions at 0 K, and have no part from moving walls, hopping defects or carriers. a, b and c are the conventional axes of the ideal rock-salt structure, as this cell deforms them. Where it shears them, values along a, b and c are along the three perpendicular directions that lie nearest to them. A mean is a third of the trace. A numerical range is for every force constant being 0.1 eV/Å² stiffer or softer, and a permittivity is given as over a value where a direction that carries a dipole is too flat to resolve. The permittivity between two fields is the change in electric displacement over the change in field, each applied to the relaxed cell. An axis's soft mode is the lowest transverse vibration that gives at least a tenth of the ions' permittivity along it, or else the one that gives most. Where several give about a tenth, a slight change in the forces can change which that is. Even with no strain, a film's plane can split equal vibrations, and so their share. A negative frequency is an imaginary one. A polar distortion is one that allows a polarisation which the ions on their ideal sites wouldn't, and may be only a dopant's off-centring. Shifts are from the nearest ideal sites, less the anions' mean shift. Their polarisation has no part from the electrons, and includes that of the atoms that move around a dopant or vacancy, which isn't ferroelectricity. Space groups hold within 0.012 Å, and coordinations are Hoppe's effective ones. A cell's framework is the bonds of the cations on Mg's sites, up to 1.3 times each one's mean length. The cell counts as its phase while it keeps most of the ideal framework's bonds, gains few others, and keeps roughly its shape, so it may be tilted, distorted, or rebuilt around a dopant.", "known_errors": ["Against measurements, where the first method is judged by marks that were set beforehand. In these checks alone, a cell with any polar distortion counts as having a 1/ε of 0, since none of the measured crystals is ferroelectric.", "1/ε of rock-salt oxides at room temperature, in r²SCAN+rVV10, PBEsol and the LDA: 4 values are off by a mean 20%, 32% and 29%, or with signs −18%, −32% and −27% (mark 20%). That passes.", "1/ε between undoped oxides or their axes, in r²SCAN+rVV10, PBEsol and the LDA: 20 changes are off by 23%, 24% and 26% of their mean size (mark 50%); the sign is right in 20, 20 and 20 of 20 (mark 80%). That passes. Scored again afterwards, with each polar cell's own permittivity: 20 changes are off by 24%, 26% and 26% of their mean size; the sign is right in 20, 19 and 20 of 20.", "Anatase's soft mode under strain, with no measurement on strained rutile, in r²SCAN+rVV10, PBEsol and the LDA: 3 changes are off by 113%, 121% and 62% of their mean size (mark 50%); the sign is right in 3, 3 and 3 of 3 (mark 100%). That misses.", "The permittivity in a field has no check against measurements for such oxides.", "Undoped oxides' soft modes at room temperature, in r²SCAN+rVV10, PBEsol and the LDA: 11 values are off by a mean 17%, 27% and 15%, or with signs −14%, −27% and −9% (mark 15%). That misses.", "Lattice constants from rutile to RuO₂, IrO₂ and SnO₂, in r²SCAN+rVV10, PBEsol and the LDA: 6 changes are off by 10%, 17% and 16% of their mean size (mark 20%); the sign is right in 6, 6 and 6 of 6 (mark 100%). That passes.", "Undoped oxides' lattice constants at room temperature, in r²SCAN+rVV10, PBEsol and the LDA: 12 values are off by a mean 0.2%, 0.3% and 1.2%, or with signs −0.2%, −0.3% and −1.2% (mark 0.5%). That passes.", "Undoped oxides' optical permittivity, which for the first method is PBEsol's on its structure, in r²SCAN+rVV10, PBEsol and the LDA: 7 values are off by a mean 15%, 16% and 15%, or with signs 15%, 16% and 15% (mark 10%). That misses.", "Undoped oxides' gaps, mostly optical ones, in HSE06, the dielectric-dependent hybrid, r²SCAN+rVV10, PBEsol and the LDA: 18 values are off by a mean 8%, 6%, 29%, 42% and 40%, or with signs −2.6%, 3.0%, −29%, −42% and −40% (mark 10%); 11 changes are off by 38%, 20%, 38%, 48% and 43% of their mean size (mark 50%); the sign is right in 10, 11, 10, 9 and 10 of 11 (mark 80%). That passes.", "Measured films of about Mg₁₃Be₃O₁₆ have a permittivity of 18 (Lee and others), nearly twice MgO's, which this method misses: r²SCAN+rVV10 gives about 9.6, against MgO's 9.5.", "A finer k-mesh moved a soft mode's force constant by up to 0.1 eV/Å² in rutile, anatase and SrTiO₃, which is about 3% of a permittivity of 100, and 30% of one of 1,000. Equivalent axes can differ by as much. Four cases were repeated whole on finer meshes, which moved their gaps by under 1%.", "In the first 63 repeats in Quantum ESPRESSO, with other potentials, PBEsol's 1/ε differed by a median 3%. Soft crystals differed more: KTaO₃'s permittivity was about 330 here and 2,500 there, and BaO's 109 and 75.", "The learned potential slightly favours polar forms. Of the first 135 cells that were searched again from another seed, two ended lower, by 1 and 4 meV per formula unit. "], "static_permittivity_normal_to_the_film": {"r²SCAN+rVV10": 8.08, "PBEsol": 8.55, "LDA": 8.04}, "static_permittivity_along_a_b_c": {"r²SCAN+rVV10": [12.0, 12.0, 8.08], "PBEsol": [13.0, 13.0, 8.55], "LDA": [12.0, 12.0, 8.04]}, "mean_static_permittivity": {"r²SCAN+rVV10": 10.7, "PBEsol": 11.5, "LDA": 10.7}, "optical_permittivity_along_a_b_c": {"PBEsol on the r²SCAN+rVV10 structure": [3.21, 3.21, 3.14], "PBEsol": [3.24, 3.24, 3.16], "LDA": [3.16, 3.16, 3.09]}, "normal to the film": {"static_permittivity's_numerical_range": {"r²SCAN+rVV10": [8.05, 8.12], "PBEsol": [8.51, 8.59], "LDA": [8.01, 8.08]}, "permittivity_between_fields_of_±1_MV_per_cm": {"r²SCAN+rVV10": 8.1, "PBEsol": 8.54, "LDA": 8.05}, "polarisation_gained_in_each_field_uC_per_cm2": {"r²SCAN+rVV10": [0.63, 0.63], "PBEsol": [0.67, 0.67], "LDA": [0.62, 0.62]}, "energy_stored_in_each_field_J_per_cm3": {"r²SCAN+rVV10": [0.31, 0.31], "PBEsol": [0.33, 0.33], "LDA": [0.31, 0.31]}}, "soft_mode_along_a_b_c_per_cm": {"r²SCAN+rVV10": [348, 348, 457], "PBEsol": [328, 328, 436], "LDA": [349, 349, 458]}, "its_share_of_the_ions'_permittivity": {"r²SCAN+rVV10": [1.0, 1.0, 1.0], "PBEsol": [1.0, 1.0, 1.0], "LDA": [1.0, 1.0, 1.0]}, "the_cell's_lowest_and_highest_optical_vibration_per_cm": {"PBEsol": [242, 552]}, "gap_eV": {"r²SCAN+rVV10": 5.43, "PBEsol": 4.35, "LDA": 4.73, "HSE06": 6.32, "dielectric-dependent hybrid": 7.72}, "dielectric-dependent_hybrid's_share_of_exact_exchange": 0.314, "space_group": {"r²SCAN+rVV10": "I4/mmm", "PBEsol": "I4/mmm", "LDA": "I4/mmm"}, "a_b_c_A": {"r²SCAN+rVV10": [4.271, 4.271, 4.141], "PBEsol": [4.295, 4.295, 4.162], "LDA": [4.245, 4.245, 4.116]}, "angles_deg": {"r²SCAN+rVV10": [90.0, 90.0, 90.0], "PBEsol": [90.0, 90.0, 90.0], "LDA": [90.0, 90.0, 90.0]}, "volume_per_formula_unit_A3": {"r²SCAN+rVV10": 18.88, "PBEsol": 19.19, "LDA": 18.54}, "mean_polar_shift_of_Mg_along_a_b_c_A": {"r²SCAN+rVV10": [0.0, 0.0, 0.0], "PBEsol": [0.0, 0.0, 0.0], "LDA": [0.0, 0.0, 0.0]}, "as_a_film": {"normal_along_a_b_c": [0.0, 0.0, 1.0], "mean_stress_in_the_plane_GPa": {"r²SCAN+rVV10": 6.5, "PBEsol": 5.9, "LDA": 6.6}, "energy_over_the_stress-free_cell_meV_per_formula_unit": {"r²SCAN+rVV10": 15.7, "PBEsol": 14.3, "LDA": 15.5}}, "what_explains_them_in_r²SCAN+rVV10": {"by_element": {"Mg": {"mean_bond_A": 2.111, "shortest_bond_A": 2.07, "coordination": 6.0, "largest_shift_A": 0.0, "mean_PBEsol_born_charge_along_a_b_c_e": [1.98, 1.98, 1.95]}, "O": {"largest_shift_A": 0.0, "mean_PBEsol_born_charge_along_a_b_c_e": [-1.98, -1.98, -1.95]}}, "framework's_bonds": {"ideal": 48, "lost": 0, "new": 0}, "valence_edge": {"over_the_mean_potential_at_the_oxygen_cores_eV": 121.34, "elements'_shares": {"O": 0.98}}, "conduction_edge": {"over_the_mean_potential_at_the_oxygen_cores_eV": 126.77, "elements'_shares": {"O": 0.51, "Mg": 0.49}}}, "changes": {"from": "rock-salt MgO, as a (001) film at 0% biaxial strain", "1000 over the static permittivity normal to the film": {"r²SCAN+rVV10": 17.8, "PBEsol": 18.0, "LDA": 18.1, "methods_agree_on_the_sign": "yes"}, "1000 over the mean static permittivity": {"r²SCAN+rVV10": -12.3, "PBEsol": -12.1, "LDA": -12.4, "methods_agree_on_the_sign": "yes"}, "the permittivity between fields of ±1 MV/cm normal to the film": {"r²SCAN+rVV10": -1.31, "PBEsol": -1.56, "LDA": -1.38, "methods_agree_on_the_sign": "yes"}, "the gap, in eV": {"r²SCAN+rVV10": -0.32, "PBEsol": -0.3, "LDA": -0.32, "HSE06": -0.34, "dielectric-dependent hybrid": -0.39, "methods_agree_on_the_sign": "yes"}}, "r²SCAN+rVV10_structure": {"cell_A": [[4.271, 0.0, 4.141], [0.0, 4.271, 4.141], [0.0, -4.271, 4.141]], "fractional_positions": {"Mg": "0.0000 0.0000 0.5000; 0.0000 0.0000 0.0000; 0.0000 0.5000 0.0000; 0.5000 0.0000 0.0000; 0.5000 0.0000 0.5000; 0.0000 0.5000 0.5000; 0.5000 0.5000 0.0000; 0.5000 0.5000 0.5000", "O": "0.0000 0.2500 0.2500; 0.5000 0.2500 0.7500; 0.0000 0.2500 0.7500; 0.5000 0.7500 0.2500; 0.0000 0.7500 0.7500; 0.5000 0.2500 0.2500; 0.0000 0.7500 0.2500; 0.5000 0.7500 0.7500"}}, "run_times": ["a search with the learned potential PET-MAD, 2 runs (16 atoms): 26 to 27 s each on 16 vCPUs (AMD EPYC, Intel Xeon).", "PBEsol relaxation in VASP, 4 runs (16 atoms): 27 to 52 s each on 16 vCPUs (AMD EPYC, Intel Xeon).", "PBEsol forces on displaced atoms in VASP, 2 runs (16 atoms): 86 to 160 s each on 16 vCPUs (AMD EPYC).", "r²SCAN+rVV10 relaxation in VASP, 2 runs (16 atoms): 258 to 439 s each on 16 vCPUs (AMD EPYC, Intel Xeon).", "PBEsol permittivity and Born charges by perturbation theory in VASP, 3 runs (16 atoms): 111 to 148 s each on 16 vCPUs (Intel Xeon).", "r²SCAN+rVV10 forces on displaced atoms in VASP, 3 runs (16 atoms): 203 to 383 s each on 16 vCPUs (AMD EPYC).", "r²SCAN+rVV10 relaxation under constant forces in VASP (16 atoms): 257 s on 16 vCPUs (AMD EPYC).", "r²SCAN+rVV10 levels on a fine mesh in VASP (16 atoms): 78 s on 16 vCPUs (AMD EPYC).", "PBEsol relaxation under constant forces in VASP (16 atoms): 76 s on 16 vCPUs (AMD EPYC).", "PBEsol levels on a fine mesh in VASP, 3 runs (16 atoms): 38 to 63 s each on 16 vCPUs (AMD EPYC, Intel Xeon).", "LDA relaxation in VASP, 2 runs (16 atoms): 36 to 86 s each on 16 vCPUs (AMD EPYC, Intel Xeon).", "LDA forces on displaced atoms in VASP, 2 runs (16 atoms): 42 to 109 s each on 16 vCPUs (AMD EPYC).", "LDA permittivity and Born charges by perturbation theory in VASP (16 atoms): 126 s on 16 vCPUs (AMD EPYC).", "LDA relaxation under constant forces in VASP (16 atoms): 63 s on 16 vCPUs (AMD EPYC).", "LDA levels on a fine mesh in VASP (16 atoms): 56 s on 16 vCPUs (AMD EPYC).", "HSE06 single point in VASP, 2 runs (16 atoms): 113 to 140 s each on 32 vCPUs (AMD EPYC).", "dielectric-dependent hybrid single point in VASP (16 atoms): 106 s on 32 vCPUs (AMD EPYC)."]}